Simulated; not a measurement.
{"material": "WIr₃ on AlN(0001)", "family": "contacts to nitride semiconductors", "design": {"semiconductor": "AlN", "face": "(0001)", "contact": "WIr3"}, "name": "WIr₃ on AlN(0001)", "semiconductor": "AlN", "semiconductor_face": "(0001)", "contact": "WIr3", "contact_structure": "relaxed from COD 1538094", "contact_space_group": "P6_3/mmc", "spin": "none, so any magnetic order is left out", "terminating_element": null, "segregated_element": null, "method": "Periodic cells of alternating semiconductor and contact, each with two interfaces and its own orientation of the contact, which takes the strain. The learned potential PET-MAD chose each cell's endings and arrangement. Our DFT code then relaxed all but the semiconductor's middle in r²SCAN (PAW, 480 eV). A barrier joins r²SCAN's Fermi level to the bulk's HSE06 band edges through the electrostatic potential in that middle, with spin–orbit coupling in the valence edge. It is the named face's, and the interface energy is the mean of that face's and the opposite one's. The interface energy is against the bulk semiconductor and the strained contact, whose strain energy is the learned potential's, at the chemical potentials given, which are in the middle of any range that is left free, and against the pure element for any added atoms. That with no reservoir has each cell at the potentials that favour it least, of those that the two crystals allow. A relaxation has settled once its forces are under 0.12 eV/Å and the next step promises under 0.03 eV, or once they are under 0.35 eV/Å and two steps have gained under 0.03 eV.", "check_against_measurements": {"summary": "This method failed its comparison with measurements on such contacts. Against published electron barriers of 13 contacts on GaN and AlN, it was 1.16 eV off (root mean square), though studies of n-type and p-type layers differ by more than that among themselves. Within one study, the difference between two contacts was 1.00 eV off, which is worse than the 0.42 eV of predicting none. AlGaN₂, BN, most compounds and interface energies are unchecked. That comparison came before the search was made to favour stoichiometric faces, and a rerun of most of its cases was still worse than predicting none. The calculated gaps of GaN and AlN are 3.15 and 5.61 eV, against a measured 3.43 (Liu et al., MRS Proceedings) and 6.02 (Physical Review B 82, 075208, 2010). So these values are this method's, and aren't known to be a real contact's.", "properties": {}}, "notes": ["with one cell, the barrier is that of the arrangement found, and another search could give a different one", "on this polar face the barrier is rough, as the potential's slope in the semiconductor's middle is followed in a straight line to the face", "every interface is clean and at 0 K; the search lets the outer 3 to 4 Å of each crystal mix, which for a reactive metal can take up most or all of the contact, as that may be only 11 Å thick", "the search is short and can miss the lowest arrangement, and the barriers have no image lowering or band bending", "the k-mesh is shifted to leave out the zone's centre, so states at a band's very edge aren't sampled; a negative barrier means that the Fermi level lies in the band, and its size is rough", "VASP supplied the band edges' small steps from the k-mesh to the true extrema, and the spin–orbit shift", "in choosing the cells, any more or less N than a stoichiometric face has was priced at whichever end of the semiconductor's range of chemical potentials favours it least", "the search could add or remove outer atoms, so the element that meets the contact needn't be the one that usually ends this face"], "electron_barrier_eV": 3.32, "hole_barrier_eV": 2.29, "hse06_band_gap_eV": 5.61, "interface_energy_J_per_m2": 2.66, "interface_energy_with_no_reservoir_J_per_m2": 2.67, "values_are": "means over the cells", "cells_without_a_result": 0, "barrier_standard_error_eV": 0.27, "barrier_standard_error_is": "from the 0.27 eV by which such a contact's cells usually scatter", "chemical_potentials_against_the_elements_eV": {"Al": -1.63, "N": -1.63, "W": -0.73, "Ir": -0.24}, "cells": [{"contact_face": "(0001)", "contact_strains_percent": [-2.3, -2.3], "area_angstrom2": 25.1, "formula": "Al27Ir18N27W6", "electron_barrier_eV": 3.32, "hole_barrier_eV": 2.29, "interface_energy_J_per_m2": 2.66, "rough_electron_barrier_at_the_opposite_face_eV": 2.42, "k_mesh": [6, 6, 1], "largest_force_eV_per_angstrom": 0.077, "relaxation_settled": true, "thickest_mixed_layer_angstrom": 0.0, "contact_atoms": 24, "contact_atoms_over_3.6_angstrom_from_the_semiconductors": 16, "structure_from_the_learned_potential": {"lattice_angstrom": [[0.0, 5.38, 0.0], [-4.659, -2.69, 0.0], [-0.007, 1.789, 36.152]], "species": ["W", "Ir", "Ir", "Ir", "Ir", "Ir", "Ir", "W", "N", "N", "N", "Al", "Al", "Al", "N", "N", "N", "Al", "Al", "Al", "N", "N", "N", "Al", "Al", "Al", "N", "N", "N", "Al", "Al", "Al", "N", "N", "N", "Al", "Al", "Al", "N", "N", "N", "Al", "Al", "Al", "N", "N", "N", "Al", "Al", "Al", "N", "N", "N", "Al", "Al", "Al", "N", "N", "N", "Al", "Al", "Al", "Ir", "Ir", "Ir", "W", "Ir", "Ir", "Ir", "W", "Ir", "Ir", "Ir", "W", "Ir", "Ir", "Ir", "W"], "cartesian_positions_angstrom": [[0.0, 3.582, -14.504], [-4.653, -1.752, -14.486], [-2.37, 2.217, -14.485], [-2.289, -0.482, -14.485], [-0.844, 2.288, -12.339], [-3.115, 0.808, -12.341], [-0.7, 4.962, -12.339], [-3.106, 3.584, -11.898], [-1.618, 2.729, -10.261], [-4.59, 2.722, -10.26], [-3.111, -0.079, -10.258], [-0.059, 1.823, -9.663], [-3.105, 1.723, -9.663], [-1.496, -0.865, -9.663], [-0.011, 1.797, -7.79], [-3.105, 1.78, -7.791], [-1.542, -0.892, -7.79], [-1.558, 2.691, -7.163], [-3.106, -0.007, -7.164], [-4.654, -2.688, -7.164], [-3.106, -0.003, -5.285], [0.002, -0.0, -5.285], [-1.555, 2.69, -5.285], [-0.001, 1.793, -4.67], [-1.552, 4.483, -4.67], [-3.106, 1.791, -4.67], [0.0, 1.793, -2.781], [-1.553, 4.483, -2.781], [-3.106, 1.793, -2.781], [-3.106, 0.0, -2.193], [0.0, 0.0, -2.193], [-1.553, 2.69, -2.193], [-3.106, 0.0, -0.294], [0.0, 0.0, -0.294], [-1.553, 2.69, -0.294], [0.0, 1.793, 0.294], [-1.553, 4.483, 0.294], [-3.106, 1.793, 0.294], [0.0, 1.793, 2.193], [-1.553, 4.483, 2.193], [-3.106, 1.793, 2.193], [-3.106, 0.0, 2.781], [0.0, 0.0, 2.781], [-1.553, 2.69, 2.781], [-3.106, 0.0, 4.689], [-0.0, 0.0, 4.675], [-1.553, 2.69, 4.685], [-0.002, 1.787, 5.268], [-1.547, 4.485, 5.268], [-3.11, 1.798, 5.268], [-0.004, 1.782, 7.175], [-3.115, 1.804, 7.175], [-1.539, 4.488, 7.175], [-3.106, 0.002, 7.728], [-1.553, 2.692, 7.744], [0.0, 0.002, 7.786], [-3.106, 0.001, 9.604], [-1.553, 2.691, 9.64], [-0.001, 0.0, 9.774], [-1.605, -0.907, 10.294], [-3.071, 1.756, 10.295], [-4.643, -0.847, 10.295], [-2.34, 1.33, 12.733], [-2.326, -1.346, 12.734], [-4.655, -0.022, 12.738], [-0.002, 5.37, 12.783], [-3.113, 2.674, 14.96], [-0.782, 4.024, 14.961], [-0.777, 1.334, 14.963], [-3.109, -0.01, 14.917], [-2.328, 1.336, 17.189], [-2.332, 4.019, 17.19], [-0.01, 2.683, 17.19], [-0.004, 5.37, 17.216], [-0.777, 1.351, 19.429], [-3.1, 2.667, 19.43], [-0.797, 4.018, 19.43], [-3.111, -0.01, 19.437]]}, "structure_relaxed_in_r2scan": {"lattice_angstrom": [[0.0, 5.38, 0.0], [-4.659, -2.69, 0.0], [-0.01, 1.765, 36.099]], "species": ["W", "Ir", "Ir", "Ir", "Ir", "Ir", "Ir", "W", "N", "N", "N", "Al", "Al", "Al", "N", "N", "N", "Al", "Al", "Al", "N", "N", "N", "Al", "Al", "Al", "N", "N", "N", "Al", "Al", "Al", "N", "N", "N", "Al", "Al", "Al", "N", "N", "N", "Al", "Al", "Al", "N", "N", "N", "Al", "Al", "Al", "N", "N", "N", "Al", "Al", "Al", "N", "N", "N", "Al", "Al", "Al", "Ir", "Ir", "Ir", "W", "Ir", "Ir", "Ir", "W", "Ir", "Ir", "Ir", "W", "Ir", "Ir", "Ir", "W"], "cartesian_positions_angstrom": [[0.008, 3.597, -14.444], [-4.641, -1.748, -14.421], [-2.362, 2.237, -14.423], [-2.294, -0.461, -14.427], [-0.839, 2.294, -12.29], [-3.103, 0.82, -12.286], [-0.695, 4.972, -12.287], [-3.098, 3.596, -12.214], [-1.564, 2.705, -10.214], [-4.64, 2.693, -10.209], [-3.11, -0.018, -10.215], [-0.022, 1.805, -9.66], [-3.103, 1.77, -9.66], [-1.531, -0.882, -9.658], [0.004, 1.791, -7.761], [-3.104, 1.798, -7.761], [-1.557, -0.898, -7.76], [-1.55, 2.689, -7.168], [-3.106, 0.003, -7.169], [-4.66, -2.691, -7.169], [-3.106, 0.001, -5.273], [-0.0, -0.001, -5.274], [-1.551, 2.69, -5.273], [0.001, 1.793, -4.678], [-1.554, 4.483, -4.678], [-3.105, 1.794, -4.678], [0.0, 1.793, -2.781], [-1.553, 4.483, -2.781], [-3.106, 1.793, -2.781], [-3.106, 0.0, -2.193], [0.0, 0.0, -2.193], [-1.553, 2.69, -2.193], [-3.106, 0.0, -0.294], [0.0, 0.0, -0.294], [-1.553, 2.69, -0.294], [0.0, 1.793, 0.294], [-1.553, 4.483, 0.294], [-3.106, 1.793, 0.294], [0.0, 1.793, 2.193], [-1.553, 4.483, 2.193], [-3.106, 1.793, 2.193], [-3.106, 0.0, 2.781], [0.0, 0.0, 2.781], [-1.553, 2.69, 2.781], [-3.106, -0.001, 4.683], [0.0, 0.001, 4.668], [-1.554, 2.69, 4.681], [-0.002, 1.786, 5.274], [-1.545, 4.486, 5.274], [-3.112, 1.798, 5.274], [-0.003, 1.776, 7.171], [-3.119, 1.805, 7.17], [-1.538, 4.49, 7.17], [-3.106, 0.001, 7.74], [-1.553, 2.691, 7.752], [-0.0, 0.0, 7.815], [-3.106, 0.002, 9.602], [-1.554, 2.69, 9.627], [-0.002, 0.002, 9.8], [-1.616, -0.92, 10.296], [-3.057, 1.753, 10.296], [-4.648, -0.829, 10.295], [-2.359, 1.351, 12.757], [-2.3, -1.338, 12.749], [-4.657, -0.04, 12.752], [-0.001, 5.377, 12.74], [-3.11, 2.68, 14.977], [-0.78, 4.018, 14.971], [-0.781, 1.33, 14.976], [-3.109, -0.014, 14.868], [-2.327, 1.337, 17.198], [-2.33, 4.01, 17.183], [-0.01, 2.675, 17.183], [-0.002, 5.366, 17.17], [-0.771, 1.332, 19.41], [-3.106, 2.664, 19.411], [-0.791, 4.018, 19.406], [-3.113, -0.023, 19.412]]}}], "run_times": ["structure search with the learned potential PET-MAD, 2 runs (78 to 164 atoms): 484 to 1,054 s each on 16 vCPUs (AMD EPYC).", "r²SCAN relaxation in our DFT code (78 atoms): 182 s on 16 vCPUs (AMD EPYC).", "r²SCAN single point in our DFT code (78 atoms): 204 s on 16 vCPUs (AMD EPYC)."]}